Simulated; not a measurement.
{"material": "amorphous Al₀.₇Si₀.₃O₁.₂N₀.₃ on 4H-SiC", "family": "amorphous insulators on GaN and silicon carbide", "design": {"channel": "4H-SiC", "host": "Al", "guest": "Si", "share": 0.3, "nitrogen": 0.2}, "what": "one cell of amorphous Al₀.₇Si₀.₃O₁.₂N₀.₃", "formula": "Al35N15O60Si15", "method": "Quenched from the melt with the learned potential PET-MAD, which also gave the vibrations, and relaxed with its cell in r²SCAN (our DFT code). The gap with vibrations is from one snapshot, so its difference from the gap at rest is noisy. A gap is at Γ. It passes over one filled level for every 20 anions, and up to as many empty ones that are spread over fewer than ten atoms. Our DFT code is version 0.2.0, and VASP is version 6.6.1, in our patched build r10. PET-MAD gives forces in two ways, as the gradient of its energy and by a quicker direct prediction, which needn't agree with it. This cell was quenched with the gradient, and the glasses in the method's own check against measurements with the direct forces. The optical permittivity is from r²SCAN in VASP.", "check_against_measurements": {"summary": "Barriers for holes were compared with 18 photoemission values from three groups, mostly of simple oxides on GaN. A change of insulator within one group's values was 0.63 eV off, against 1.03 eV for predicting no change, but among the metal oxides alone it was hardly better than predicting no change. Barriers for electrons failed the same check (1.6 eV off, no better than no change), and oxynitrides, the interface's own dipole and the other properties are unchecked.", "properties": {"barrier for holes": {"bar": "missed, with an error in a change of 0.63 eV, where 0.5 was allowed and predicting no change gives 1.03", "least_change_taken_as_resolved": "0.65 eV"}}, "failed": {"barrier for electrons": "an error in a change of 1.63 eV, against a bar of 0.50 and 1.60 for predicting no change"}}, "known_limit": "Against 12 measured cases on GaN and SiC, ten of this method's conduction edges were within about 0.8 eV, as often high as low. MgO's was about 3 eV too low, and that of an oxide of Al and Ti 1.5 eV too high. So a change in the barrier for electrons between insulators was no better than predicting none.", "caveats": ["By our own rule, a cell is partly crystallised if its cations' strongest Bragg peak is over half a perfect crystal's. Glassy ones have 0.15 to 0.4 of it, and some lie between.", "The hybrid's gaps of these glasses can miss those of real films by about 2 eV either way. Silica's is 9.9 eV against a measured 8.9 (Afanas'ev and Stesmans, 2000), and MgO's barriers on GaN are 2.3 eV for holes and 0.1 for electrons, against a measured 1.2 and 2.8 (Supardan and colleagues, 2019)."], "quench_ps": 13.8, "partly_crystallised": false, "density_g_cm3": 2.515, "optical_permittivity_zz": 2.574, "gap_ev": {"r2scan": 3.659, "hse06": 4.562, "dielectric_dependent_pbe0": 6.535, "dielectric_dependent_pbe0_with_vibrations": 6.519}, "cations": {"Al": {"anions_around": 4.286, "median_bond_angstrom": 1.817}, "Si": {"anions_around": 4.0, "median_bond_angstrom": 1.658}}, "largest_force_left_ev_angstrom": 0.04, "structure_from_learned_potential": {"lattice_angstrom": [[11.879, 0.0, 0.0], [0.0, 11.879, 0.0], [0.0, 0.0, 11.879]], "sites_fractional": [["O", 0.7885, 0.1988, 0.4533], ["O", 0.076, 0.4777, 0.6955], ["O", 0.8688, 0.3963, 0.3517], ["O", 0.2955, 0.3161, 0.5021], ["Al", 0.2591, 0.6103, 0.947], ["Si", 0.7835, 0.4052, 0.2408], ["Al", 0.3744, 0.4026, 0.5907], ["Al", 0.7939, 0.2659, 0.5975], ["O", 0.2587, 0.1806, 0.3046], ["O", 0.0825, 0.9783, 0.3444], ["Si", 0.6457, 0.6137, 0.743], ["Si", 0.7395, 0.8368, 0.0092], ["Si", 0.8083, 0.6788, 0.1671], ["O", 0.7247, 0.5804, 0.6345], ["O", 0.14, 0.7479, 0.3462], ["O", 0.6774, 0.3509, 0.6444], ["O", 0.7266, 0.9588, 0.3666], ["Al", 0.5331, 0.4572, 0.3613], ["Al", 0.1867, 0.8795, 0.3838], ["Al", 0.5556, 0.2465, 0.2583], ["O", 0.2575, 0.5775, 0.2763], ["Al", 0.6815, 0.285, 0.78], ["Al", 0.0159, 0.4801, 0.8523], ["Al", 0.9806, 0.4997, 0.1083], ["N", 0.8871, 0.0658, 0.249], ["Al", 0.6107, 0.4756, 0.5838], ["Al", 0.8334, 0.5957, 0.9257], ["Al", 0.5455, 0.6861, 0.2411], ["N", 0.2569, 0.8913, 0.7644], ["O", 0.5025, 0.9332, 0.5192], ["O", 0.5804, 0.0878, 0.9817], ["N", 0.7824, 0.9009, 0.8783], ["O", 0.8255, 0.3078, 0.151], ["Al", 0.9197, 0.1623, 0.1196], ["O", 0.1571, 0.4903, 0.9267], ["Si", 0.1755, 0.375, 0.0079], ["O", 0.8715, 0.7761, 0.2422], ["O", 0.3278, 0.1456, 0.1118], ["Al", 0.5671, 0.2385, 0.9631], ["Si", 0.4006, 0.6125, 0.7128], ["O", 0.4195, 0.2812, 0.9387], ["N", 0.8182, 0.7142, 0.027], ["O", 0.5564, 0.9452, 0.7523], ["Al", 0.612, 0.8823, 0.4238], ["Al", 0.8263, 0.3285, 0.9966], ["Al", 0.1625, 0.8698, 0.8922], ["Al", 0.3634, 0.2345, 0.3959], ["O", 0.3515, 0.6196, 0.8353], ["Si", 0.3806, 0.2685, 0.0722], ["O", 0.03, 0.6309, 0.0815], ["O", 0.5367, 0.8125, 0.3215], ["O", 0.6488, 0.7786, 0.5238], ["O", 0.4057, 0.7347, 0.1779], ["O", 0.0646, 0.3728, 0.0903], ["O", 0.952, 0.0451, 0.7886], ["O", 0.8566, 0.6376, 0.4431], ["N", 0.4793, 0.554, 0.2589], ["O", 0.3298, 0.5678, 0.0648], ["Al", 0.5269, 0.0625, 0.8381], ["O", 0.1474, 0.5615, 0.4737], ["Al", 0.0221, 0.7155, 0.9655], ["Al", 0.4216, 0.8658, 0.242], ["Si", 0.032, 0.3469, 0.6595], ["O", 0.5683, 0.1991, 0.8039], ["O", 0.3135, 0.531, 0.6352], ["O", 0.6085, 0.8159, 0.9662], ["O", 0.452, 0.3348, 0.3237], ["Al", 0.645, 0.8564, 0.8319], ["O", 0.6788, 0.6861, 0.2004], ["O", 0.0438, 0.5439, 0.2898], ["O", 0.3459, 0.296, 0.697], ["N", 0.8895, 0.1905, 0.9759], ["N", 0.9241, 0.3369, 0.5715], ["O", 0.6379, 0.5403, 0.4456], ["Al", 0.3676, 0.0721, 0.2416], ["O", 0.8, 0.2072, 0.7364], ["N", 0.8404, 0.5346, 0.2001], ["O", 0.1998, 0.2808, 0.9104], ["Al", 0.3168, 0.2349, 0.8329], ["Al", 0.1637, 0.5735, 0.6143], ["O", 0.1317, 0.269, 0.6127], ["O", 0.1949, 0.0133, 0.9225], ["Al", 0.5354, 0.8314, 0.6308], ["O", 0.9658, 0.6256, 0.852], ["O", 0.6593, 0.1375, 0.2275], ["N", 0.2718, 0.348, 0.1116], ["O", 0.7069, 0.581, 0.8554], ["Si", 0.2631, 0.0245, 0.8061], ["Al", 0.1987, 0.2254, 0.1798], ["Al", 0.9222, 0.1834, 0.8289], ["O", 0.4774, 0.9822, 0.1672], ["Si", 0.9153, 0.9379, 0.8597], ["Al", 0.3601, 0.9793, 0.4772], ["Al", 0.7592, 0.1032, 0.3362], ["Al", 0.8196, 0.9134, 0.2396], ["O", 0.4029, 0.7455, 0.6527], ["O", 0.6875, 0.3234, 0.9278], ["N", 0.3213, 0.9465, 0.3233], ["Si", 0.259, 0.2153, 0.6075], ["Al", 0.9117, 0.5493, 0.3471], ["O", 0.5157, 0.2688, 0.1112], ["N", 0.0114, 0.8616, 0.918], ["Al", 0.6127, 0.0255, 0.1193], ["N", 0.5263, 0.5471, 0.7009], ["N", 0.7315, 0.9294, 0.1169], ["O", 0.1788, 0.7066, 0.6668], ["O", 0.0231, 0.1954, 0.3824], ["O", 0.4686, 0.1367, 0.3347], ["Al", 0.7268, 0.649, 0.5], ["Si", 0.2593, 0.8134, 0.6464], ["O", 0.3826, 0.0882, 0.8418], ["O", 0.6188, 0.7494, 0.7347], ["O", 0.994, 0.3169, 0.7909], ["Si", 0.1483, 0.6135, 0.3475], ["O", 0.0672, 0.1497, 0.1754], ["O", 0.3283, 0.1224, 0.5241], ["Al", 0.9231, 0.2834, 0.4318], ["Si", 0.0235, 0.0879, 0.3003], ["Si", 0.3609, 0.5965, 0.1924], ["O", 0.4962, 0.4128, 0.5139], ["N", 0.8976, 0.4597, 0.9671], ["O", 0.2287, 0.1315, 0.7245], ["O", 0.1774, 0.7318, 0.9457], ["O", 0.6555, 0.3725, 0.2805], ["N", 0.2527, 0.8826, 0.5266]]}, "structure_after_r2scan": {"lattice_angstrom": [[11.99, 0.014, 0.178], [0.014, 11.78, -0.039], [0.178, -0.039, 11.856]], "sites_fractional": [["O", 0.791, 0.2007, 0.453], ["O", 0.0822, 0.4731, 0.6949], ["O", 0.8645, 0.3998, 0.3525], ["O", 0.2951, 0.3184, 0.5069], ["Al", 0.2563, 0.6104, 0.9514], ["Si", 0.7832, 0.4059, 0.2417], ["Al", 0.3772, 0.4008, 0.5936], ["Al", 0.7977, 0.2663, 0.5972], ["O", 0.2594, 0.1801, 0.3082], ["O", 0.0831, 0.9803, 0.3451], ["Si", 0.6444, 0.6133, 0.7421], ["Si", 0.7411, 0.8368, 0.0045], ["Si", 0.809, 0.6788, 0.1616], ["O", 0.7222, 0.5801, 0.6304], ["O", 0.1356, 0.7497, 0.3566], ["O", 0.68, 0.3509, 0.6443], ["O", 0.7234, 0.9616, 0.3636], ["Al", 0.5314, 0.4591, 0.3619], ["Al", 0.186, 0.8818, 0.3886], ["Al", 0.5539, 0.2479, 0.2581], ["O", 0.2561, 0.5851, 0.2741], ["Al", 0.6823, 0.2855, 0.7801], ["Al", 0.0186, 0.4759, 0.8505], ["Al", 0.9721, 0.4955, 0.0981], ["N", 0.8876, 0.0667, 0.2468], ["Al", 0.611, 0.4739, 0.5831], ["Al", 0.8336, 0.5937, 0.9186], ["Al", 0.5468, 0.6852, 0.2377], ["N", 0.2589, 0.8893, 0.7691], ["O", 0.4998, 0.9346, 0.5203], ["O", 0.5797, 0.089, 0.9817], ["N", 0.7849, 0.8982, 0.8713], ["O", 0.8277, 0.3075, 0.1512], ["Al", 0.924, 0.165, 0.1178], ["O", 0.1562, 0.4893, 0.9297], ["Si", 0.1724, 0.3731, 0.0113], ["O", 0.8679, 0.7772, 0.2373], ["O", 0.3295, 0.1442, 0.1139], ["Al", 0.5649, 0.2411, 0.9638], ["Si", 0.4018, 0.6133, 0.7159], ["O", 0.418, 0.2834, 0.9404], ["N", 0.8218, 0.7146, 0.0208], ["O", 0.5585, 0.9471, 0.752], ["Al", 0.6096, 0.8843, 0.4227], ["Al", 0.824, 0.3244, 0.9948], ["Al", 0.1609, 0.8687, 0.8959], ["Al", 0.3617, 0.2363, 0.3976], ["O", 0.3492, 0.6224, 0.8382], ["Si", 0.378, 0.2701, 0.0746], ["O", 0.0219, 0.629, 0.0825], ["O", 0.5385, 0.8125, 0.32], ["O", 0.6458, 0.7818, 0.5232], ["O", 0.411, 0.7355, 0.1744], ["O", 0.0578, 0.371, 0.0895], ["O", 0.9545, 0.0429, 0.7806], ["O", 0.851, 0.6434, 0.4385], ["N", 0.4774, 0.5545, 0.2591], ["O", 0.3306, 0.5674, 0.0649], ["Al", 0.5262, 0.064, 0.84], ["O", 0.1597, 0.5589, 0.4769], ["Al", 0.0161, 0.7146, 0.9662], ["Al", 0.4245, 0.8656, 0.2425], ["Si", 0.0339, 0.3437, 0.6569], ["O", 0.568, 0.2014, 0.8047], ["O", 0.3177, 0.5308, 0.639], ["O", 0.6121, 0.8157, 0.9638], ["O", 0.4503, 0.3371, 0.3254], ["Al", 0.6475, 0.8577, 0.8287], ["O", 0.6787, 0.6814, 0.1917], ["O", 0.0455, 0.545, 0.3012], ["O", 0.3454, 0.2956, 0.6995], ["N", 0.8901, 0.1864, 0.9745], ["N", 0.9276, 0.3379, 0.5707], ["O", 0.6337, 0.543, 0.4446], ["Al", 0.3688, 0.072, 0.2438], ["O", 0.8018, 0.2078, 0.7365], ["N", 0.8413, 0.5348, 0.1981], ["O", 0.1992, 0.2787, 0.913], ["Al", 0.3177, 0.2349, 0.8358], ["Al", 0.1707, 0.5717, 0.6172], ["O", 0.1304, 0.2586, 0.613], ["O", 0.1943, 0.0121, 0.929], ["Al", 0.5344, 0.8327, 0.632], ["O", 0.9691, 0.6225, 0.8498], ["O", 0.6597, 0.1401, 0.2264], ["N", 0.2655, 0.3464, 0.1141], ["O", 0.709, 0.5803, 0.8507], ["Si", 0.2644, 0.0232, 0.8118], ["Al", 0.2003, 0.2197, 0.1834], ["Al", 0.9225, 0.181, 0.8261], ["O", 0.4805, 0.983, 0.1684], ["Si", 0.917, 0.9365, 0.8544], ["Al", 0.3598, 0.9782, 0.4786], ["Al", 0.7583, 0.1071, 0.3346], ["Al", 0.8173, 0.9155, 0.2351], ["O", 0.4042, 0.7452, 0.6533], ["O", 0.6874, 0.3225, 0.929], ["N", 0.3219, 0.9452, 0.3253], ["Si", 0.2596, 0.2137, 0.6113], ["Al", 0.9101, 0.5543, 0.3432], ["O", 0.5116, 0.2714, 0.1123], ["N", 0.01, 0.8612, 0.9153], ["Al", 0.6146, 0.0267, 0.1179], ["N", 0.5263, 0.5458, 0.704], ["N", 0.7336, 0.931, 0.1123], ["O", 0.1797, 0.7058, 0.6713], ["O", 0.0228, 0.1996, 0.3752], ["O", 0.4674, 0.1378, 0.3345], ["Al", 0.7222, 0.6513, 0.4977], ["Si", 0.2592, 0.8133, 0.6491], ["O", 0.3827, 0.0874, 0.8457], ["O", 0.6174, 0.7495, 0.7337], ["O", 0.9942, 0.3152, 0.7893], ["Si", 0.1488, 0.6146, 0.3534], ["O", 0.07, 0.146, 0.1717], ["O", 0.3297, 0.1228, 0.5253], ["Al", 0.9244, 0.2882, 0.4289], ["Si", 0.0221, 0.087, 0.2977], ["Si", 0.3627, 0.5981, 0.1919], ["O", 0.4994, 0.408, 0.5159], ["N", 0.895, 0.4566, 0.962], ["O", 0.232, 0.13, 0.7298], ["O", 0.1727, 0.7314, 0.952], ["O", 0.6548, 0.3738, 0.2803], ["N", 0.2515, 0.8837, 0.5303]]}, "run_times": ["r²SCAN and HSE06 on the channel's crystal in our DFT code (8 atoms): 8 s on 16 vCPUs (Intel Xeon).", "melt and quench of the insulator on the channel with PET-MAD, 10 runs (294 atoms): 1,476 to 3,070 s each on 16 vCPUs (AMD EPYC).", "r²SCAN relaxation of the stack in our DFT code, 10 runs (390 atoms): 144 to 233 s each on 16 vCPUs (AMD EPYC, Intel Xeon).", "melt, quench and vibrations of the glass with PET-MAD, on its energy's gradient, 6 runs (125 atoms): 3,963 to 4,292 s each on 4 vCPUs (AMD EPYC).", "r²SCAN relaxation of the glass in our DFT code, 6 runs (125 atoms): 87 to 322 s each on 16 vCPUs (AMD EPYC).", "levels of the glass in our DFT code, once with HSE06 and twice with dielectric-dependent PBE0, 6 runs (125 atoms): 143 to 251 s each on 16 vCPUs (AMD EPYC, Intel Xeon)."]}